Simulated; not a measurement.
{"formula": "SrPtZn2Ge", "space_group": "Imm2", "property": "electric field gradients and quadrupole couplings", "method": {"name": "r²SCAN", "program": "dft", "known_error": "These runs use's own PAW data, which differ from the ground state's."}, "notes": ["The gradients are for atoms at rest. Vzz is the tensor's principal value of largest size. A coupling is the size of eQVzz/h, for the isotope's tabulated quadrupole moment Q (Stone, IAEA, INDC(NDS)-0833, 2021). A site's number counts its element's sites in the structure's order.", "Spin–orbit coupling is left out, which can move the gradients at and beside Pt. In our tests it moved some heavy elements' by next to nothing, and Bi's in Bi₂Se₃ by over half.", "We haven't compared a gradient at Pt with measurement, so the known error doesn't cover it."], "caution": "Some of these results are doubtful; see the notes after them.", "values": {"sites": {"Sr": {"Vzz_1e21_V_per_m2": -1.23, "asymmetry": 0.57, "isotope": "87Sr", "quadrupole_coupling_size_MHz": 9.1, "highest_NQR_line_MHz": 1.48}, "Pt": {"Vzz_1e21_V_per_m2": -6.85, "asymmetry": 0.17, "Vzz_axis": "along b"}, "Zn1": {"Vzz_1e21_V_per_m2": -2.12, "asymmetry": 0.73, "isotope": "67Zn", "quadrupole_coupling_size_MHz": 6.27, "highest_NQR_line_MHz": 1.73}, "Zn2": {"Vzz_1e21_V_per_m2": 1.01, "asymmetry": 0.79, "isotope": "67Zn", "quadrupole_coupling_size_MHz": 2.98, "highest_NQR_line_MHz": 0.815}, "Ge": {"Vzz_1e21_V_per_m2": 5.26, "asymmetry": 0.1, "isotope": "73Ge", "quadrupole_coupling_size_MHz": 25.0, "highest_NQR_line_MHz": 4.16}}}, "structure": {"cell": {"a": 4.318, "b": 4.358, "c": 10.486}, "sites": [["Sr", "2a", 0, 0, 0], ["Pt", "2b", 0, 0.5, 0.256], ["Zn", "2a", 0, 0, 0.6238], ["Zn", "2b", 0, 0.5, 0.7486], ["Ge", "2a", 0, 0, 0.3753]], "relaxed_in": "r²SCAN", "starting_structure": "a calculated one from the Alexandria database"}, "ground_state": {"method": "r²SCAN", "program": "dft", "energy_above_hull_meV_per_atom": 113, "magnetic_order": "none"}, "notes_on_the_results": {"notes": ["By Löwdin's projections in the DFT code, Pt's d orbitals hold 9.20 electrons, and dxy + dx²−y² − (dxz + dyz)/2 − dz² is +0.12, with z along the axis of Vzz. These counts move charge from anions to cations, so they compare only between sites with like neighbours, and to about 0.03 electron. A positive imbalance makes Vzz more positive, but uneven p orbitals, which aren't counted, often outweigh it.", "The gradient at Pt is what is left of large parts that cancel.", "At Sr, Zn1, Zn2 and Ge, a coarser mesh of k-points may change the gradient by up to a quarter, or by 0.04 × 10²¹ V/m² where it is small."]}, "run_times": {"this_property": ["r²SCAN single point with electric field gradients (5 atoms, 4,000 k-points): 98 s on 4 vCPUs (Intel Xeon).", "r²SCAN single point with electric field gradients on a coarser k-mesh as a check (5 atoms, 1,944 k-points): 24 s on 4 vCPUs (Intel Xeon).", "r²SCAN single point (5 atoms, 864 k-points): 49 s on 4 vCPUs (Intel Xeon).", "Together these used 11 vCPU-minutes."]}}